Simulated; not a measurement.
{"material": "amorphous In₀.₆Ta₀.₄O₁.₉ on GaP", "family": "amorphous insulators on silicon, germanium and other cubic channels", "design": {"channel": "GaP", "host": "In", "guest": "Ta", "share": 0.4, "nitrogen": 0}, "what": "one periodic stack of amorphous In₀.₆Ta₀.₄O₁.₉ and GaP(001), with two interfaces", "formula": "Ga48In25Ta17O92P40", "method": "A stack is periodic, with two abrupt interfaces on GaP(001), and has no native oxide, interlayer, hydrogen or fixed charge. Both of the channel's faces end in Ga. The insulator has just enough extra anions to take the electrons of the faces' cut bonds. The insulator was melted and quenched between the faces by the learned potential PET-MAD, with every mass set to 25 u, under restraints that keep the channel whole, its back bonds free of anions, the anions apart and the film unpolarised. Then r²SCAN relaxed it for up to about eight steps at one k-point, with the channel's inner planes held, and lined up the two sides by the potentials at their atoms. The insulator's edges are medians over 6 cells of the glass alone, which PET-MAD quenched and r²SCAN relaxed. They are from PBE0 with 1/ε∞ of exact exchange, in one snapshot of PET-MAD's zero-point and 300 K vibrations. The channel's edges are HSE06's at r²SCAN's lattice, with the valence edge raised as spin–orbit coupling raises r²SCAN's. The code is our DFT code, but for the channel's lattice and spin–orbit shift and the glass's ε∞, which are VASP's.", "check_against_measurements": {"summary": "This method failed its check, against internal photoemission from one group on 12 channels and photoemission from seven groups on silicon. Between channels, a change in the insulator's conduction edge over the channel's valence edge was 0.68 eV off (root mean square), where 0.5 was allowed and predicting no change gives 0.70. A change of insulator was 0.69 eV off for electrons, against 0.64, and 0.87 for holes, against 0.92. Without silica, both were about twice as far off as predicting no change. Against internal photoemission, the conduction edges of insulators other than silica lay 0.5 eV too low on silicon, on average, and 0.5 eV too high on germanium. Barriers for holes were 0.7 eV too high on average, and Al₂O₃'s and HfO₂'s on silicon 0.9 to 2.3 eV too high. Nine of the alloy channels weren't compared, SiGe among them. The channel's gap, which the barrier for electrons subtracts, is unchecked, as are the density, the permittivity and the bonds.", "properties": {}}, "caveats": ["The potential feels no long-range field, and it sets where the ions near the interface end up, and so the interface's dipole. Melting eight pairs again in r²SCAN moved their mean barriers by up to 0.7 eV, and the standard errors leave that out.", "A stack has a gap if r²SCAN gives it over 0.3 eV at its one k-point. The others are averaged in, and the mean is unsound if they are the majority.", "By our own rule, a cell is partly crystallised if its cations' strongest Bragg peak is over half a perfect crystal's. Glassy ones have 0.15 to 0.4 of it, and some lie between.", "The hybrid's gaps of these glasses can miss those of real films by about 2 eV either way. Silica's is 9.9 eV against a measured 8.9 (Afanas'ev and Stesmans, 2000)."], "this_stack": {"electron_barrier_ev": -0.533, "hole_barrier_ev": 2.686, "r2scan_gap_at_one_k_point_ev": 1.365}, "mean_of_all_stacks": {"electron_barrier_ev": -0.328, "hole_barrier_ev": 2.48, "percent_with_a_gap": 90.0}, "partly_crystallised": false, "strongest_bragg_peak_of_the_cations": 0.261, "mean_atom_of_the_channel_faces": {"bonds_to_insulator_anions": 2.0, "bonds_to_insulator_cations": 0.0, "bonds_along_the_face": 0.0, "share_with_under_four_bonds": 0.062}, "largest_force_left_ev_angstrom": 0.217, "quench_ps": 14.1, "structure_from_learned_potential": {"lattice_angstrom": [[10.9, 0.0, 0.0], [0.0, 10.9, 0.0], [0.0, 0.0, 31.096]], "sites_fractional": [["Ga", 0.9976, 0.9934, 0.4324], ["Ga", 0.2554, 0.2584, 0.4401], ["Ga", 0.9782, 0.4838, 0.4396], ["Ga", 0.2716, 0.7661, 0.434], ["Ga", 0.4824, 0.993, 0.449], ["Ga", 0.753, 0.2648, 0.435], ["Ga", 0.4845, 0.4868, 0.4367], ["Ga", 0.7757, 0.7811, 0.4391], ["P", 0.1199, 0.3744, 0.3967], ["P", 0.3756, 0.1228, 0.3986], ["P", 0.1316, 0.8766, 0.3917], ["P", 0.3828, 0.6287, 0.3925], ["P", 0.625, 0.3824, 0.3924], ["P", 0.8756, 0.1303, 0.3937], ["P", 0.624, 0.8856, 0.3997], ["P", 0.8748, 0.6289, 0.3967], ["Ga", 0.0014, 0.2518, 0.3503], ["Ga", 0.2548, 0.0044, 0.3506], ["Ga", 0.0024, 0.7491, 0.3508], ["Ga", 0.2495, 0.5017, 0.352], ["Ga", 0.4998, 0.2488, 0.3521], ["Ga", 0.7481, 0.0027, 0.3518], ["Ga", 0.5077, 0.756, 0.3516], ["Ga", 0.7517, 0.5055, 0.3505], ["P", 0.125, 0.125, 0.3067], ["P", 0.375, 0.375, 0.3067], ["P", 0.125, 0.625, 0.3067], ["P", 0.375, 0.875, 0.3067], ["P", 0.625, 0.125, 0.3067], ["P", 0.875, 0.375, 0.3067], ["P", 0.625, 0.625, 0.3067], ["P", 0.875, 0.875, 0.3067], ["Ga", 0.0, 0.0, 0.2629], ["Ga", 0.25, 0.25, 0.2629], ["Ga", 0.0, 0.5, 0.2629], ["Ga", 0.25, 0.75, 0.2629], ["Ga", 0.5, 0.0, 0.2629], ["Ga", 0.75, 0.25, 0.2629], ["Ga", 0.5, 0.5, 0.2629], ["Ga", 0.75, 0.75, 0.2629], ["P", 0.125, 0.375, 0.2191], ["P", 0.375, 0.125, 0.2191], ["P", 0.125, 0.875, 0.2191], ["P", 0.375, 0.625, 0.2191], ["P", 0.625, 0.375, 0.2191], ["P", 0.875, 0.125, 0.2191], ["P", 0.625, 0.875, 0.2191], ["P", 0.875, 0.625, 0.2191], ["Ga", 0.0, 0.25, 0.1753], ["Ga", 0.25, 0.0, 0.1753], ["Ga", 0.0, 0.75, 0.1753], ["Ga", 0.25, 0.5, 0.1753], ["Ga", 0.5, 0.25, 0.1753], ["Ga", 0.75, 0.0, 0.1753], ["Ga", 0.5, 0.75, 0.1753], ["Ga", 0.75, 0.5, 0.1753], ["P", 0.125, 0.125, 0.1314], ["P", 0.375, 0.375, 0.1314], ["P", 0.125, 0.625, 0.1314], ["P", 0.375, 0.875, 0.1314], ["P", 0.625, 0.125, 0.1314], ["P", 0.875, 0.375, 0.1314], ["P", 0.625, 0.625, 0.1314], ["P", 0.875, 0.875, 0.1314], ["Ga", 0.0113, 0.9871, 0.0853], ["Ga", 0.2494, 0.25, 0.0865], ["Ga", 0.9952, 0.4994, 0.0864], ["Ga", 0.2576, 0.742, 0.0871], ["Ga", 0.497, 0.0008, 0.088], ["Ga", 0.7585, 0.247, 0.0895], ["Ga", 0.5018, 0.499, 0.0858], ["Ga", 0.7535, 0.7477, 0.0859], ["P", 0.1114, 0.3654, 0.0433], ["P", 0.3859, 0.1347, 0.0434], ["P", 0.1511, 0.8676, 0.0421], ["P", 0.3804, 0.6216, 0.0377], ["P", 0.6369, 0.3695, 0.0454], ["P", 0.8852, 0.1265, 0.0463], ["P", 0.6171, 0.8705, 0.0458], ["P", 0.8902, 0.6314, 0.0377], ["Ga", 0.0264, 0.21, 0.9938], ["Ga", 0.2818, 0.0234, 0.991], ["Ga", 0.065, 0.7231, 0.9931], ["Ga", 0.2388, 0.4889, 0.002], ["Ga", 0.5468, 0.222, 0.9998], ["Ga", 0.7412, 0.0131, 0.0107], ["Ga", 0.4799, 0.7836, 0.9939], ["Ga", 0.745, 0.5082, 0.0035], ["O", 0.5082, 0.8397, 0.7904], ["In", 0.7607, 0.0983, 0.7742], ["Ta", 0.6367, 0.1533, 0.5309], ["O", 0.1497, 0.2286, 0.8121], ["O", 0.7094, 0.5302, 0.95], ["O", 0.5132, 0.603, 0.7389], ["O", 0.6078, 0.3017, 0.6651], ["O", 0.283, 0.7586, 0.788], ["O", 0.7086, 0.419, 0.753], ["O", 0.5763, 0.742, 0.9476], ["O", 0.3442, 0.2968, 0.7593], ["O", 0.2466, 0.5339, 0.8278], ["O", 0.3557, 0.9805, 0.8434], ["O", 0.9965, 0.0024, 0.5593], ["O", 0.6861, 0.2331, 0.8167], ["O", 0.6591, 0.9662, 0.6576], ["Ta", 0.3399, 0.9269, 0.7884], ["O", 0.6474, 0.1897, 0.4709], ["O", 0.7416, 0.9333, 0.8088], ["In", 0.5645, 0.5714, 0.9104], ["Ta", 0.8941, 0.3916, 0.5293], ["O", 0.7697, 0.2824, 0.5399], ["O", 0.0195, 0.2747, 0.5345], ["In", 0.0701, 0.1979, 0.8765], ["O", 0.85, 0.1498, 0.6458], ["In", 0.927, 0.9195, 0.8321], ["Ta", 0.6845, 0.1453, 0.6526], ["O", 0.2583, 0.0383, 0.5526], ["O", 0.9367, 0.9868, 0.7589], ["O", 0.7455, 0.0268, 0.5336], ["O", 0.9923, 0.7169, 0.5423], ["In", 0.724, 0.8569, 0.9275], ["O", 0.9991, 0.579, 0.8765], ["In", 0.8663, 0.8846, 0.5278], ["O", 0.247, 0.7556, 0.5434], ["O", 0.649, 0.1307, 0.7206], ["In", 0.9963, 0.0387, 0.6276], ["In", 0.4779, 0.9364, 0.685], ["O", 0.418, 0.0217, 0.7444], ["O", 0.7132, 0.4968, 0.8653], ["In", 0.3652, 0.3648, 0.5223], ["O", 0.9711, 0.1841, 0.9373], ["O", 0.8193, 0.6371, 0.6457], ["O", 0.4129, 0.2446, 0.868], ["In", 0.4012, 0.5686, 0.6868], ["O", 0.8415, 0.9282, 0.973], ["Ta", 0.6723, 0.3992, 0.8143], ["O", 0.8556, 0.3749, 0.465], ["In", 0.3105, 0.3393, 0.8245], ["O", 0.8644, 0.4599, 0.8093], ["O", 0.0896, 0.7173, 0.7145], ["O", 0.1135, 0.0593, 0.983], ["Ta", 0.3721, 0.305, 0.9239], ["O", 0.1323, 0.2153, 0.7237], ["O", 0.3721, 0.8669, 0.4666], ["O", 0.5146, 0.5195, 0.493], ["O", 0.3764, 0.8964, 0.9647], ["In", 0.4939, 0.3506, 0.6146], ["O", 0.8729, 0.9518, 0.8941], ["In", 0.1358, 0.6291, 0.7778], ["O", 0.5223, 0.3147, 0.9511], ["O", 0.6281, 0.0913, 0.9774], ["Ta", 0.2188, 0.3713, 0.7187], ["O", 0.1805, 0.6573, 0.4664], ["Ta", 0.0663, 0.1261, 0.7724], ["In", 0.1487, 0.3748, 0.6006], ["O", 0.0507, 0.8191, 0.9454], ["O", 0.7469, 0.7921, 0.713], ["O", 0.292, 0.6444, 0.6298], ["Ta", 0.1467, 0.6338, 0.5237], ["O", 0.5153, 0.6786, 0.8541], ["O", 0.3665, 0.3665, 0.6822], ["In", 0.2931, 0.0933, 0.617], ["O", 0.4982, 0.5412, 0.6247], ["O", 0.5903, 0.9166, 0.8815], ["O", 0.1118, 0.0122, 0.891], ["O", 0.2355, 0.2292, 0.4986], ["In", 0.6957, 0.6199, 0.7359], ["O", 0.9799, 0.4683, 0.5837], ["In", 0.428, 0.9916, 0.9051], ["O", 0.8966, 0.3967, 0.6873], ["Ta", 0.8944, 0.3986, 0.7455], ["O", 0.8992, 0.8835, 0.4602], ["O", 0.3223, 0.2914, 0.5931], ["O", 0.3392, 0.1255, 0.94], ["Ta", 0.4467, 0.7202, 0.6132], ["O", 0.0469, 0.6729, 0.6251], ["O", 0.9698, 0.7368, 0.8063], ["In", 0.417, 0.6124, 0.7986], ["O", 0.7886, 0.5409, 0.5518], ["In", 0.9291, 0.809, 0.7346], ["O", 0.3848, 0.4907, 0.9095], ["O", 0.1517, 0.5932, 0.9643], ["In", 0.9959, 0.5626, 0.6785], ["O", 0.376, 0.7811, 0.6853], ["O", 0.5897, 0.7502, 0.6461], ["O", 0.2748, 0.5358, 0.7385], ["In", 0.1893, 0.7872, 0.6587], ["O", 0.502, 0.7278, 0.5554], ["O", 0.8857, 0.5965, 0.7347], ["Ta", 0.6268, 0.807, 0.8311], ["O", 0.7202, 0.6742, 0.8011], ["O", 0.1925, 0.342, 0.8876], ["O", 0.1771, 0.9918, 0.7752], ["In", 0.1832, 0.5326, 0.8977], ["In", 0.4741, 0.22, 0.7178], ["O", 0.3644, 0.3804, 0.4545], ["O", 0.623, 0.1426, 0.5967], ["In", 0.3809, 0.8952, 0.5353], ["Ta", 0.1134, 0.1208, 0.5326], ["O", 0.141, 0.433, 0.6658], ["O", 0.0092, 0.5127, 0.4969], ["O", 0.9053, 0.2277, 0.7575], ["O", 0.4367, 0.1111, 0.6614], ["O", 0.9119, 0.8903, 0.663], ["Ta", 0.0042, 0.9803, 0.9357], ["O", 0.5271, 0.3045, 0.5481], ["O", 0.7701, 0.7368, 0.8755], ["O", 0.8046, 0.7946, 0.5875], ["O", 0.2261, 0.4895, 0.5467], ["O", 0.0693, 0.4448, 0.7537], ["Ta", 0.7571, 0.8144, 0.6499], ["Ta", 0.8576, 0.6064, 0.8457], ["O", 0.1148, 0.18, 0.6021], ["O", 0.0742, 0.0593, 0.479], ["O", 0.3994, 0.892, 0.6066], ["O", 0.5013, 0.0341, 0.5078], ["O", 0.1664, 0.9707, 0.6489], ["O", 0.7349, 0.7553, 0.4955], ["Ta", 0.9052, 0.6378, 0.59], ["In", 0.6338, 0.6242, 0.5244], ["O", 0.5055, 0.4375, 0.8129], ["O", 0.2653, 0.3514, 0.9701], ["O", 0.9621, 0.1082, 0.8274]]}, "structure_after_r2scan": {"lattice_angstrom": [[10.9, 0.0, 0.0], [0.0, 10.9, 0.0], [0.0, 0.0, 31.096]], "sites_fractional": [["Ga", 0.9898, 0.9926, 0.4315], ["Ga", 0.2523, 0.2595, 0.4402], ["Ga", 0.9761, 0.488, 0.4397], ["Ga", 0.2692, 0.7718, 0.4344], ["Ga", 0.4774, 0.9965, 0.449], ["Ga", 0.7497, 0.2669, 0.4349], ["Ga", 0.48, 0.4895, 0.4387], ["Ga", 0.7712, 0.7794, 0.4377], ["P", 0.1167, 0.3757, 0.3972], ["P", 0.3726, 0.1248, 0.3984], ["P", 0.1282, 0.8779, 0.3918], ["P", 0.3784, 0.6303, 0.3938], ["P", 0.6208, 0.3859, 0.3933], ["P", 0.8712, 0.1322, 0.3935], ["P", 0.6194, 0.8866, 0.3998], ["P", 0.8731, 0.6299, 0.3959], ["Ga", 0.0002, 0.2513, 0.3502], ["Ga", 0.2537, 0.004, 0.3502], ["Ga", 0.0018, 0.7491, 0.3502], ["Ga", 0.2483, 0.5009, 0.352], ["Ga", 0.4992, 0.2495, 0.352], ["Ga", 0.7462, 0.0018, 0.3515], ["Ga", 0.5054, 0.7551, 0.3515], ["Ga", 0.7505, 0.5042, 0.3502], ["P", 0.125, 0.125, 0.3067], ["P", 0.375, 0.375, 0.3067], ["P", 0.125, 0.625, 0.3067], ["P", 0.375, 0.875, 0.3067], ["P", 0.625, 0.125, 0.3067], ["P", 0.875, 0.375, 0.3067], ["P", 0.625, 0.625, 0.3067], ["P", 0.875, 0.875, 0.3067], ["Ga", 0.0, 0.0, 0.2629], ["Ga", 0.25, 0.25, 0.2629], ["Ga", 0.0, 0.5, 0.2629], ["Ga", 0.25, 0.75, 0.2629], ["Ga", 0.5, 0.0, 0.2629], ["Ga", 0.75, 0.25, 0.2629], ["Ga", 0.5, 0.5, 0.2629], ["Ga", 0.75, 0.75, 0.2629], ["P", 0.125, 0.375, 0.2191], ["P", 0.375, 0.125, 0.2191], ["P", 0.125, 0.875, 0.2191], ["P", 0.375, 0.625, 0.2191], ["P", 0.625, 0.375, 0.2191], ["P", 0.875, 0.125, 0.2191], ["P", 0.625, 0.875, 0.2191], ["P", 0.875, 0.625, 0.2191], ["Ga", 0.0, 0.25, 0.1753], ["Ga", 0.25, 0.0, 0.1753], ["Ga", 0.0, 0.75, 0.1753], ["Ga", 0.25, 0.5, 0.1753], ["Ga", 0.5, 0.25, 0.1753], ["Ga", 0.75, 0.0, 0.1753], ["Ga", 0.5, 0.75, 0.1753], ["Ga", 0.75, 0.5, 0.1753], ["P", 0.125, 0.125, 0.1314], ["P", 0.375, 0.375, 0.1314], ["P", 0.125, 0.625, 0.1314], ["P", 0.375, 0.875, 0.1314], ["P", 0.625, 0.125, 0.1314], ["P", 0.875, 0.375, 0.1314], ["P", 0.625, 0.625, 0.1314], ["P", 0.875, 0.875, 0.1314], ["Ga", 0.011, 0.9874, 0.0856], ["Ga", 0.251, 0.2484, 0.0862], ["Ga", 0.9947, 0.4995, 0.0867], ["Ga", 0.2571, 0.7419, 0.0866], ["Ga", 0.4962, 0.0006, 0.0881], ["Ga", 0.7569, 0.2482, 0.0896], ["Ga", 0.5013, 0.4976, 0.0856], ["Ga", 0.753, 0.747, 0.0863], ["P", 0.1095, 0.3628, 0.0434], ["P", 0.3828, 0.1291, 0.0416], ["P", 0.1465, 0.8655, 0.0414], ["P", 0.3802, 0.6208, 0.0369], ["P", 0.6317, 0.3638, 0.0447], ["P", 0.8859, 0.1283, 0.0463], ["P", 0.6142, 0.8674, 0.0463], ["P", 0.8873, 0.63, 0.0374], ["Ga", 0.0242, 0.2127, 0.9923], ["Ga", 0.277, 0.0163, 0.9884], ["Ga", 0.057, 0.7213, 0.9922], ["Ga", 0.2333, 0.4908, 0.0026], ["Ga", 0.5464, 0.2104, 0.9987], ["Ga", 0.7411, 0.0095, 0.0136], ["Ga", 0.4726, 0.7883, 0.993], ["Ga", 0.7389, 0.5074, 0.0051], ["O", 0.503, 0.8444, 0.7878], ["In", 0.7607, 0.0965, 0.7738], ["Ta", 0.6275, 0.1553, 0.5311], ["O", 0.1396, 0.2091, 0.8106], ["O", 0.6945, 0.5215, 0.952], ["O", 0.4977, 0.6018, 0.7473], ["O", 0.5932, 0.3039, 0.6637], ["O", 0.2758, 0.748, 0.791], ["O", 0.6935, 0.4184, 0.7555], ["O", 0.576, 0.7489, 0.9477], ["O", 0.3375, 0.307, 0.7582], ["O", 0.2305, 0.5242, 0.8292], ["O", 0.3332, 0.9842, 0.8305], ["O", 0.9805, 0.0058, 0.5564], ["O", 0.6834, 0.2301, 0.8181], ["O", 0.6339, 0.9625, 0.6547], ["Ta", 0.3275, 0.9187, 0.7763], ["O", 0.6457, 0.1935, 0.4714], ["O", 0.7502, 0.9215, 0.8052], ["In", 0.5588, 0.5791, 0.9122], ["Ta", 0.8825, 0.3963, 0.5282], ["O", 0.7629, 0.2848, 0.5396], ["O", 0.012, 0.282, 0.533], ["In", 0.0533, 0.187, 0.8727], ["O", 0.8365, 0.1552, 0.6487], ["In", 0.9239, 0.9167, 0.8423], ["Ta", 0.6715, 0.1455, 0.6538], ["O", 0.2408, 0.0344, 0.5524], ["O", 0.9235, 0.9966, 0.7451], ["O", 0.731, 0.0233, 0.5337], ["O", 0.989, 0.7243, 0.5466], ["In", 0.6962, 0.8877, 0.9278], ["O", 0.983, 0.5758, 0.8785], ["In", 0.8513, 0.8818, 0.5269], ["O", 0.2645, 0.7278, 0.5577], ["O", 0.6441, 0.1356, 0.7202], ["In", 0.9717, 0.0434, 0.6238], ["In", 0.4476, 0.934, 0.6743], ["O", 0.4126, 0.0305, 0.7395], ["O", 0.7014, 0.5003, 0.8675], ["In", 0.3576, 0.3697, 0.5232], ["O", 0.9695, 0.1863, 0.9355], ["O", 0.7983, 0.6343, 0.6455], ["O", 0.4011, 0.225, 0.8678], ["In", 0.3823, 0.642, 0.6997], ["O", 0.8382, 0.9232, 0.9746], ["Ta", 0.6633, 0.3951, 0.8165], ["O", 0.8519, 0.3811, 0.4648], ["In", 0.296, 0.324, 0.8235], ["O", 0.8504, 0.4619, 0.811], ["O", 0.062, 0.7254, 0.7182], ["O", 0.1043, 0.057, 0.9811], ["Ta", 0.3623, 0.3072, 0.9236], ["O", 0.1264, 0.2213, 0.7224], ["O", 0.3651, 0.8736, 0.468], ["O", 0.5025, 0.5249, 0.4956], ["O", 0.3697, 0.8931, 0.964], ["In", 0.471, 0.3473, 0.6158], ["O", 0.8437, 0.9785, 0.898], ["In", 0.1237, 0.6296, 0.7793], ["O", 0.5119, 0.3003, 0.9503], ["O", 0.6333, 0.0813, 0.9755], ["Ta", 0.2149, 0.3792, 0.7148], ["O", 0.1819, 0.6815, 0.4744], ["Ta", 0.0548, 0.118, 0.7657], ["In", 0.1304, 0.3733, 0.6006], ["O", 0.0396, 0.8187, 0.9444], ["O", 0.7269, 0.7874, 0.711], ["O", 0.2815, 0.6619, 0.6438], ["Ta", 0.1369, 0.6344, 0.5278], ["O", 0.5103, 0.6862, 0.8563], ["O", 0.352, 0.3639, 0.6785], ["In", 0.2697, 0.0956, 0.6167], ["O", 0.4652, 0.5395, 0.5961], ["O", 0.5719, 0.9329, 0.8758], ["O", 0.0743, 0.9937, 0.8858], ["O", 0.2289, 0.2294, 0.4986], ["In", 0.6787, 0.6155, 0.7382], ["O", 0.9673, 0.4734, 0.5832], ["In", 0.4077, 0.0296, 0.889], ["O", 0.8779, 0.4061, 0.6888], ["Ta", 0.8834, 0.4021, 0.7472], ["O", 0.8925, 0.883, 0.4596], ["O", 0.3029, 0.2904, 0.5917], ["O", 0.3199, 0.123, 0.9378], ["Ta", 0.4114, 0.7012, 0.6018], ["O", 0.0295, 0.6782, 0.6282], ["O", 0.9602, 0.7396, 0.8099], ["In", 0.4026, 0.6047, 0.8084], ["O", 0.7797, 0.5428, 0.5501], ["In", 0.8977, 0.8066, 0.7454], ["O", 0.3825, 0.4834, 0.9066], ["O", 0.1444, 0.59, 0.9634], ["In", 0.98, 0.5691, 0.6812], ["O", 0.3223, 0.826, 0.7092], ["O", 0.532, 0.7362, 0.6506], ["O", 0.2552, 0.5422, 0.7361], ["In", 0.1583, 0.8024, 0.6649], ["O", 0.5067, 0.7652, 0.5539], ["O", 0.8673, 0.6013, 0.7374], ["Ta", 0.6165, 0.8148, 0.8296], ["O", 0.7096, 0.6747, 0.8024], ["O", 0.182, 0.3325, 0.8855], ["O", 0.1625, 0.9813, 0.7653], ["In", 0.1642, 0.5224, 0.8975], ["In", 0.4609, 0.2149, 0.7172], ["O", 0.3597, 0.382, 0.4554], ["O", 0.6213, 0.1424, 0.5966], ["In", 0.375, 0.9055, 0.5364], ["Ta", 0.1016, 0.1259, 0.5304], ["O", 0.122, 0.4363, 0.6647], ["O", 0.0072, 0.5224, 0.4972], ["O", 0.8979, 0.2328, 0.7562], ["O", 0.4195, 0.1189, 0.6576], ["O", 0.8742, 0.892, 0.6519], ["Ta", 0.9855, 0.9793, 0.9396], ["O", 0.5135, 0.2961, 0.5496], ["O", 0.7635, 0.7504, 0.8761], ["O", 0.7711, 0.7786, 0.5844], ["O", 0.2108, 0.4861, 0.5474], ["O", 0.0548, 0.4503, 0.7538], ["Ta", 0.7285, 0.8104, 0.649], ["Ta", 0.8403, 0.6096, 0.8487], ["O", 0.0945, 0.1814, 0.6003], ["O", 0.0648, 0.0645, 0.4772], ["O", 0.3724, 0.8923, 0.6111], ["O", 0.4903, 0.0442, 0.5075], ["O", 0.1377, 0.9804, 0.6494], ["O", 0.7308, 0.7494, 0.4936], ["Ta", 0.8886, 0.6385, 0.5914], ["In", 0.6213, 0.6334, 0.5266], ["O", 0.4951, 0.4306, 0.8178], ["O", 0.2569, 0.354, 0.9686], ["O", 0.9446, 0.0972, 0.8204]]}, "definitions": "The barrier for holes is the channel's valence edge less the insulator's, and that for electrons is the insulator's conduction edge less the channel's. By our own rule, the glass's valence edge passes over one filled level for every 20 anions, which in oxides usually puts it 0.2 to 0.7 eV under the highest, and with nitrogen can put it further. Its conduction edge passes over up to as many empty levels that are spread over fewer than ten atoms.", "run_times": ["r²SCAN and HSE06 on the channel's crystal in our DFT code (8 atoms): 15 s on 16 vCPUs (AMD EPYC).", "melt, quench and vibrations of the glass with PET-MAD, 6 runs (110 atoms): 919 to 1,064 s each on 4 vCPUs (Intel Xeon).", "r²SCAN relaxation of the glass in our DFT code, 6 runs (110 atoms): 269 to 684 s each on 16 vCPUs (AMD EPYC, Intel Xeon).", "levels of the glass in our DFT code, once with HSE06 and twice with dielectric-dependent PBE0, 6 runs (110 atoms): 486 to 1,222 s each on 16 vCPUs (Intel Xeon).", "melt and quench of the insulator on the channel with PET-MAD, 10 runs (222 atoms): 663 to 2,056 s each on 16 vCPUs (AMD EPYC, Intel Xeon).", "r²SCAN relaxation of the stack in our DFT code, 10 runs (222 atoms): 133 to 417 s each on 16 vCPUs (AMD EPYC, Intel Xeon)."]}